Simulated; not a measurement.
{"formula": "Sc4MgFe", "space_group": "F-43m", "property": "relaxed structure and formation energy", "method": {"name": "r²SCAN", "program": "dft", "known_error": "On magnetic metals in our tests, it missed measured formation enthalpies by 0.08 eV per atom and volumes by 2% on average. Its competing phases and elements may have used any of our builds. Put on one zero, their energies agreed within 0.13 meV per atom in nine of ten, but about one magnetic run in fifty ended in another state."}, "notes": ["A learned potential took the relaxation's first steps, and DFT finished it. No distortion of lower symmetry was looked for, except any that an order of spins or orbitals brings, so the crystal may be unstable against one.", "The hull is built from a list of measured and predicted phases of these elements, in the same method. Most of those were relaxed by a learned potential and then loosely by DFT, which in a few left the potential's cell as it was.", "In our tests the cohesive energies of 22 transition metals missed by 0.4 eV per atom on average, and a compound carries its elements' errors in proportion.", "The states at the Fermi level are averaged over about 0.1 eV.", "A label such as Sc1 counts that element's sites, in the structure's order.", "The formation energy is relative to hcp Sc (ferromagnetic in r²SCAN, unlike the real metal; the moments lower that metal by about 40 meV per Sc atom), hcp Mg and ferromagnetic bcc Fe.", "Our list of phases has no other structure of this formula, so none was compared.", "r²SCAN puts the magnetic metals Cr, Fe and Co too low in energy beside many of their compounds, so one that has been made can seem unstable, most of all where that element is among its competing phases. In our tests, the formation energies of CoSb, Co₂P, Zr₂Co, HfCo₂, FeGe, FeSi and Cr₃Si lay about 0.1 to 0.2 eV per atom above measured ones, but those of Pt's alloys with Cr or Fe (CrPt₃, FePt, FePt₃ and Fe₃Pt) lay about as far below.", "r²SCAN can give a metal moments that are too large, or that the real one lacks, and can choose the wrong order."], "structure": {"cell": {"a": 12.828}, "sites": [["Sc", "16e", 0.0959, 0.0959, 0.0959], ["Sc", "24f", 0.3076, 0, 0], ["Sc", "24g", 0.5654, 0.25, 0.25], ["Mg", "16e", 0.3315, 0.3315, 0.3315], ["Fe", "16e", 0.8899, 0.8899, 0.8899]], "relaxed_in": "r²SCAN", "before_relaxation": {"source": "a guess, made by putting other elements into a known structure and scaling its cell", "space_group": "F-43m", "cell": {"a": 12.876}, "sites": [["Sc", "16e", 0.0963, 0.0963, 0.0963], ["Sc", "24f", 0.3144, 0, 0], ["Sc", "24g", 0.5637, 0.25, 0.25], ["Mg", "16e", 0.3316, 0.3316, 0.3316], ["Fe", "16e", 0.8919, 0.8919, 0.8919]]}}, "values": {"formation_energy_eV_per_atom": 0.045, "energy_above_hull_meV_per_atom": 100, "cohesive_energy_eV_per_atom": 3.7, "band_gap_eV": 0.0, "states_at_fermi_level_per_eV_per_atom": 0.96, "unenhanced_sommerfeld_coefficient_mJ_per_K2_per_mol_of_atoms": 2.27, "density_g_per_cm3": 3.27, "volume_Å3_per_atom": 21.99, "magnetic_order": "ferrimagnetic", "kind_of_order_is_decided_in_this_method": true, "net_moment_μB_per_formula_unit": 0.41, "dimensions_of_bonding": 3, "is_polar": false, "nearest_neighbours_Å": {"Sc–Fe": 2.6, "Mg–Mg": 2.96, "Sc–Mg": 3.07}, "neighbours": {"Sc1": "3 Fe at 2.66 Å, 9 Sc (3 at 3.22 and 6 at 3.48 Å) and 3 Mg at 3.30 Å", "Sc2": "2 Mg at 3.07 Å, 10 Sc (2 at 3.22, 4 at 3.40 and 4 at 3.49 Å) and 2 Fe at 3.23 Å", "Sc3": "2 Fe at 2.60 Å (154° apart), 2 Mg at 3.34 Å and 10 Sc (4 at 3.35, 4 at 3.40 and 2 at 3.48 Å)", "Mg": "3 Mg at 2.96 Å and 9 Sc (3 at 3.07, 3 at 3.30 and 3 at 3.34 Å) [icosahedron]", "Fe": "9 Sc (3 at 2.60, 3 at 2.66 and 3 at 3.23 Å)"}, "shortest_distances_of_other_pairs_Å": {"Fe–Fe": 4.0}, "lowest_mixture_of_other_formulas": [{"formula": "Sc4Mg3", "space_group": "I4/mmm", "share_of_atoms": 0.389, "formation_energy_eV_per_atom": -0.036, "structure_is_from": "Alexandria"}, {"formula": "Sc", "share_of_atoms": 0.361}, {"formula": "ScFe2", "space_group": "Fd-3m", "share_of_atoms": 0.25, "formation_energy_eV_per_atom": -0.164, "structure_is_from": "the Materials Project"}], "energy_above_that_mixture_meV_per_atom": 100}, "run_times": {"relaxation_and_ground_state": ["The learned potential PET-OMat, first guess at the structure, which DFT may not use (24 atoms): 6 s on 4 vCPUs (AMD EPYC).", "r²SCAN single point, 3 runs (24 atoms): from 47 s (4×4×4 k-mesh, light settings) to 1.7 min (4×4×4 k-mesh, spin-polarised, light settings) on 4 vCPUs (Intel Xeon), summing to 3.4 min.", "r²SCAN single point, 10 runs (spin-polarised): from 19 s (24 atoms, 6×6×6 k-mesh) to 4.3 min (48 atoms, 108 k-points) on 16 vCPUs, summing to 14 min.", "r²SCAN relaxation, 3 runs (spin-polarised): from 67 s (48 atoms, 32 k-points, 6 steps) to 7.4 min (48 atoms, 36 k-points, 7 steps) on 16 vCPUs, summing to 11 min.", "r²SCAN single point (24 atoms, 4×4×4 k-mesh, spin-polarised, light settings): 4.1 min on 16 vCPUs (Intel Xeon).", "r²SCAN single point with band energies (24 atoms, 6×6×6 k-mesh, bands at 32 k-points, spin-polarised): 42 s on 16 vCPUs (AMD EPYC).", "Together these used 8.2 vCPU-hours."]}}